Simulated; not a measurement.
{"formula": "Tm4O4(BO3)Cl", "space_group": "P2_1/c", "property": "point defect", "of": {"defect": "N on O's site", "site": ["O", "4e", 0.2705, 0.1091, 0.9559]}, "method": {"name": "HSE06 supercell at one k-point, with the atoms held where r²SCAN left them after a search in PBEsol, and corrected for its size", "program": "VASP 6.6.1, with our DFT code for the band gap and the permittivities, and pydefect 0.10.1 for the correction"}, "notes": ["Only the nearest neighbours are listed, so longer bonds may be left out.", "The remaining notes are on the crystal's structure and ground state.", "Tm is calculated as trivalent, with its 4f electrons held in the core, so their moment and levels are left out. Its PAW file is pslibrary's, regenerated with an added f projector that was set by agreement with VASP.", "Tm's empty 4f level may really lie below the conduction band, and narrow the gap.", "The gap in r²SCAN is usually too narrow, unless a real 4f level lies inside it."], "caution": "Some of these results are doubtful; see the notes after them.", "values": {"host_band_gap_eV": 6.53, "stable_charges": [2, 1, 0, -1], "transition_levels": [{"charges": "+2/+1", "above_valence_band_eV": 1.13, "below_conduction_band_eV": 5.4}, {"charges": "+1/0", "above_valence_band_eV": 1.57, "below_conduction_band_eV": 4.96}, {"charges": "0/-1", "above_valence_band_eV": 2.37, "below_conduction_band_eV": 4.16}]}, "structure": {"cell": {"a": 8.403, "b": 7.875, "c": 11.953, "beta": 118.92}, "sites": [["Tm", "4e", 0.0677, 0.1403, 0.4184], ["Tm", "4e", 0.0722, 0.6169, 0.4067], ["Tm", "4e", 0.295, 0.1239, 0.7768], ["Tm", "4e", 0.3178, 0.6147, 0.7778], ["B", "4e", 0.3701, 0.1317, 0.0859], ["O", "4e", 0.04, 0.1226, 0.5971], ["O", "4e", 0.0765, 0.6205, 0.5928], ["O", "4e", 0.1809, 0.1176, 0.2825], ["O", "4e", 0.1874, 0.6374, 0.2716], ["O", "4e", 0.2705, 0.1091, 0.9559], ["O", "4e", 0.3869, 0.2072, 0.6334], ["O", "4e", 0.4415, 0.5022, 0.6674], ["Cl", "4e", 0.3802, 0.6552, 0.0293]], "relaxed_in": "r²SCAN", "starting_structure": "a calculated one from the Materials Project"}, "ground_state": {"method": "r²SCAN", "program": "our DFT code", "energy_above_hull_meV_per_atom": 2, "magnetic_order_without_4f_moments": "none"}, "notes_on_the_results": {"notes": ["Charges from +3 to −1 were calculated, in a supercell of 104 atoms whose images lie 11.5 Å apart. There, at one mean-value k-point, away from Γ, VASP relaxed 18 defect structures with PBEsol, and then, with r²SCAN, the best at each charge that the defect held. A relaxation stops, often at its first step in the second functional, once it is predicted to gain under 4 meV more in the first or 8 meV in the second, and that gain is counted. One that runs out of steps may have up to 50 meV left. The size correction (after Kumagai and Oba) uses a static permittivity of 9.2 to 12.7 by axis. Of three sites it is on the one that is lowest at a charge of −1, by 0.48 and 0.71 eV in PBEsol. Its other charges were started only there, and on another site its levels may differ. Of the seven sites that O has, only three were calculated.", "VASP then ran HSE06 on five of the defect's structures and on the perfect cell, with the atoms held. Those are the states that were stable in r²SCAN or might become so, and the hybrid hasn't tested any other charge. The valence-band top is the perfect cell's highest level, moved by r²SCAN's step from its k-point to the true top, and the gap of 6.5 eV is HSE06's by our DFT code. The 4f electrons of Tm are held in the core, so any band edge, level or trapping that they would bring is left out.", "As the Fermi level rises through the gap, the defect's charge goes from +2 to +1, then 0, then −1. (+2/+1) lies 1.13 eV above the valence-band top and 5.40 eV below the conduction-band bottom. (+1/0) lies 1.57 eV above the valence-band top and 4.96 eV below the conduction-band bottom. (0/−1) lies 2.37 eV above the valence-band top and 4.16 eV below the conduction-band bottom.", "Counting from the valence-band top, the study from r²SCAN's energies, in the same gap, has (+3/+2) at 0.05 eV; (+2/+1) at 1.19 eV; (+1/0) at 1.28 eV; (0/−1) at 2.43 eV.", "At a charge of −1, it has 1 B at 1.39 Å and 1 Tm at 2.19 Å, where O had 1 B at 1.37 Å and 1 Tm at 2.25 Å. At a charge of 0, with one unpaired electron and 65% of the atoms' spin on one N, it has 1 B at 1.41 Å, where O had 1 B at 1.37 Å. At a charge of +1, it has 1 B at 1.50 Å, 1 O at 1.54 Å and 1 Tm at 2.27 Å, where O had 1 B at 1.37 Å and 1 Tm at 2.31 Å, and lies 0.5 Å off the site. At a charge of +2, with one unpaired electron and 54% of the atoms' spin on one N, it has 1 O at 1.41 Å and 1 B at 1.50 Å, where O had 1 B at 1.37 Å, and lies 0.4 Å off the site, and one O atom has moved 0.9 Å towards the defect's site.", "At a charge of +3, HSE06 leaves a force of 2.1 eV/Å, net of any in the perfect cell, on an atom of a localised state that misses being stable by 0.32 eV, so that state might gain up to some tenths of an eV by relaxing.", "HSE06 often makes so wide a gap too narrow, by a few tenths of an eV or, in the widest, by over 2 eV, so levels may lie further from one edge or both than is given, and one just inside the true gap may be missed."], "on_the_method": {"known_error": "Only two deep acceptors' levels were checked, which were 0.06 and 0.13 eV deeper than measured."}}, "run_times": {"this_property": ["Our DFT code, r²SCAN single point (52 atoms, 18 k-points): 16 s on 16 vCPUs (AMD EPYC).", "Our DFT code, HSE06 single point with band energies (52 atoms, 12 k-points, bands at 1 k-point): 3.5 min on 32 vCPUs (AMD EPYC).", "Our DFT code, r²SCAN single point with band energies (52 atoms, 30 k-points, bands at 4 k-points): 17 s on 16 vCPUs (AMD EPYC).", "Our DFT code, r²SCAN DFPT Γ-point phonons, permittivity and Born charges with their ground state (52 atoms, 18 k-points, 32-point k-mesh for the field's response in a reduced basis): 62 min on 16 vCPUs (AMD EPYC).", "pydefect, finite-size charge corrections, 24 runs: 2 to 3 s each on 4 vCPUs, summing to 54 s.", "Its runs, timed or not, include those on the perfect crystal, and the semilocal search for the defect's structures."]}}